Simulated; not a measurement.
{"reaction": "As(NHMe)3 → AsH(NHMe)2 + HN=CH2", "what": "β-Hydride elimination from NHMe in tris(methylamino)arsine, in the gas", "ligands": {"NHMe": "methylamido"}, "about": "Each species is calculated as one uncharged molecule in vacuum, in its lowest form found, whatever its form in a real solid, liquid or vapour. Molecules are chosen to fill series, and some have never been made.", "series": ["β-Hydride elimination from NHMe in M(NHMe)3, in the gas", "β-Hydride elimination from X in AsX3, in the gas"], "method": {"program": "The DFT code, in Gaussian basis sets, with all electrons and scalar relativity (X2C).", "structures": "Shapes, conformers and spins were searched with the learned potential OrbMol-v2. The lowest few of each spin were then relaxed in PBE0-D3(BJ), which also gave the harmonic vibrations. That used x2c-TZVPPall on C and H, and the energies' basis on other atoms.", "energies": "Single points on those structures, each with a search for lower electronic states, in x2c-TZVPPall (quadruple zeta from K on) with added diffuse functions, and with no counterpoise correction. Open shells are unrestricted, and so is a singlet where that lowers it. Each species has the spin that is lowest in ωB97M-V, which is the main method. ωB97M(2) is a double hybrid.", "CCSD(T)": "On restricted Hartree–Fock orbitals, in x2c-TZVPPall, plus MP2's change on going to x2c-QZVPPall with added diffuse functions. Hf to Hg instead have cc-pwCVTZ-PP and cc-pwCVQZ-PP, with core potentials. The valence is correlated, with any shells just under it, and the rest is frozen. It isn't extrapolated to a complete basis.", "thermal_terms": "An ideal gas at 1 bar, of rigid rotors with PBE0-D3(BJ)'s unscaled harmonic vibrations. The entropy of modes under about 100 cm⁻¹ is damped by Grimme's formula. Only one conformer counts, so entropies and free energies of floppy molecules are rough. All the methods share these terms, and the spin–orbit shift.", "charges_and_bond_orders": "Intrinsic charges and spin populations come from the DFT code's own form of intrinsic atomic orbitals, and bond orders are Wiberg–Mayer indices in similar orbitals.", "spin_orbit_coupling": "Only degenerate radicals' first-order lowering is counted, from their PBE0 orbitals, or for a free atom from the DFT code's built-in PBE atom."}, "check_against_measurements": "This kind of step is unchecked, as the check had no such case. On 16 measured enthalpies of reductive elimination (of H2, CH4, SiH4 or a halogen, mostly from groups 13 and 14), ωB97M-V is off by a mean of 11 kJ/mol (3.7%), and passes the marks that were set beforehand.", "check_of_the_search": "Of 139 random reactions that were searched again, with 2.5 times the effort and other random starts, 0 of 263 species and 2 of 32 saddles came out over 4 kJ/mol lower. The largest fall in a barrier was 41 kJ/mol (13%). The reaction enthalpies moved by a mean of 0.1 kJ/mol (0.04%). That leaves out 1 whose repeat hadn't ended.", "products_less_reactants": {"enthalpy_at_298_K_kJ_per_mol": {"ωB97M-V": 113.2, "PBE0-D3(BJ)": 124.0, "r²SCAN-D4": 119.7, "ωB97M(2)": 115.6, "CCSD(T)": 109.7}, "agreement": "The 5 values agree on its sign. They span 14 kJ/mol, or 13% of ωB97M-V's.", "its_parts_kJ_per_mol": {"ωB97M-V electronic energy": 128.4, "spin–orbit shift": 0.0, "PBE0-D3(BJ) zero-point energy": -17.0, "heating to 298 K": 1.8}, "PBE0-D3(BJ)_entropy_at_298_K_J_per_mol_K": 166, "ωB97M-V_Gibbs_energy_at_1_bar_kJ_per_mol": {"298 K": 64, "500 K": 29, "700 K": -4}, "D3(BJ)_dispersion's_part_of_PBE0's_value_kJ_per_mol": 10.9}, "barrier": {"path": "One step, in the reactant's spin, in which a hydrogen moves from the ligand's β carbon to the centre, through a four-membered ring. No other mechanism was searched, and one may be faster.", "search": "It's the lowest found in 32 tries with the learned potential OrbMol-v2, refined in PBE0-D3(BJ). Only the potential's own saddle, which lies close by, was followed downhill to both sides.", "check_against_measurements": "This reaction counts as unchecked, as the check had too few cases like it. A check on 9 measured activation energies (of β-hydride elimination from alkyls of B, Al and Ga, and of the decay of SiH4, Si2H6 and GeH4) missed its marks, as only 5 gave a saddle in PBE0. With ωB97M-V added for such saddles, 9 of the same cases give one, and ωB97M-V is off by a mean of 10 kJ/mol (6.3%), and most on Si2H6, whose saddle lies under its products. Its changes between like molecules are 83% off, and too few are clear for a verdict.", "from_the_separate_reactants_to_the_saddle_without_tunnelling": {"enthalpy_at_298_K_kJ_per_mol": {"ωB97M-V": 225.9, "PBE0-D3(BJ)": 204.7, "r²SCAN-D4": 188.9, "ωB97M(2)": 226.3, "CCSD(T)": 221.6}, "agreement": "The 5 values agree on its sign. They span 37 kJ/mol, or 17% of ωB97M-V's.", "its_parts_kJ_per_mol": {"ωB97M-V electronic energy": 243.3, "spin–orbit shift": 0.0, "PBE0-D3(BJ) zero-point energy": -16.9, "heating to 298 K": -0.5}, "PBE0-D3(BJ)_entropy_at_298_K_J_per_mol_K": -3, "ωB97M-V_Gibbs_energy_at_1_bar_kJ_per_mol": {"298 K": 227, "500 K": 227, "700 K": 228}, "D3(BJ)_dispersion's_part_of_PBE0's_value_kJ_per_mol": 1.4}, "saddle_in_PBE0-D3(BJ)": {"imaginary_wavenumber_cm⁻¹": 578, "breaking": [{"bond": "C–H", "length_Å": 1.356, "order": 0.49}, {"bond": "As–N", "length_Å": 2.501, "order": 0.33}], "forming": [{"bond": "As–H", "length_Å": 1.826, "order": 0.38}], "moving_hydrogen's_intrinsic_charge_e": -0.01, "centre's_intrinsic_charge_e": 0.86, "atoms_Å": "As 0.000 0.000 0.000; C -2.632 0.292 1.169; N -1.779 -0.226 0.127; H -2.867 1.349 1.011; H -2.206 0.185 2.174; H -3.582 -0.243 1.150; H -1.994 -1.146 -0.233; C 1.164 2.480 0.798; N -0.045 1.724 0.601; H 1.348 2.714 1.852; H 1.159 3.419 0.236; H 2.018 1.896 0.444; H -0.894 2.171 0.905; C 0.153 -2.554 0.609; N -0.270 -2.397 -0.661; H -0.627 -2.796 1.337; H 0.457 -1.346 1.146; H 1.108 -3.041 0.830; H 0.506 -2.496 -1.308"}}, "rates": {"method": "Transition-state theory for this one path, with no tunnelling or recrossing. It's capped where the step or its reverse would outrun the collisions of hard spheres 5 Å across. It's the forward rate alone, in the high-pressure limit, so a small molecule at a reactor's pressure can be far slower, and a surface far faster. The rates aren't checked against measurements, and an error of 10 kJ/mol changes one 8-fold at 300 °C. The methods share their entropies, whose error can be tenfold too, and isn't in the spread.", "200 °C": {"log10_of_the_rate_per_s": {"ωB97M-V": -12.1, "PBE0-D3(BJ)": -9.7, "r²SCAN-D4": -8.0, "ωB97M(2)": -12.1, "CCSD(T)": -11.6}, "spread_across_methods_in_powers_of_ten": 4.1, "in_ωB97M-V": {"set_by": "the saddle", "ΔH_kJ_per_mol": 226, "log10_of_the_prefactor_of_exp(−ΔH/RT)_per_s": 12.8}}, "300 °C": {"log10_of_the_rate_per_s": {"ωB97M-V": -7.7, "PBE0-D3(BJ)": -5.7, "r²SCAN-D4": -4.3, "ωB97M(2)": -7.7, "CCSD(T)": -7.3}, "spread_across_methods_in_powers_of_ten": 3.4, "in_ωB97M-V": {"set_by": "the saddle", "ΔH_kJ_per_mol": 226, "log10_of_the_prefactor_of_exp(−ΔH/RT)_per_s": 12.9}}, "400 °C": {"log10_of_the_rate_per_s": {"ωB97M-V": -4.5, "PBE0-D3(BJ)": -2.9, "r²SCAN-D4": -1.7, "ωB97M(2)": -4.6, "CCSD(T)": -4.2}, "spread_across_methods_in_powers_of_ten": 2.9, "in_ωB97M-V": {"set_by": "the saddle", "ΔH_kJ_per_mol": 225, "log10_of_the_prefactor_of_exp(−ΔH/RT)_per_s": 13.0}}}, "species": [{"species": "As(NHMe)3", "name": "tris(methylamino)arsine", "formula": "C3H12AsN3", "spin": "singlet", "starts_relaxed": {"by the learned potential": 32, "by DFT, until clearly higher": 3}, "in_PBE0-D3(BJ)": {"bonds_to_the_centre": [{"ligand": "NHMe", "count": 1, "distances_Å": {"As–N": 1.857}, "bond_order": 0.87, "relaxed_force_constant_N_per_m": 292, "ligand's_intrinsic_charge_e": -0.3}, {"ligand": "NHMe", "count": 2, "distances_Å": {"As–N": 1.842}, "bond_order": 0.9, "relaxed_force_constant_N_per_m": 273, "ligand's_intrinsic_charge_e": -0.3}], "angles_degrees": {"N–As–N": [90, 94, 107]}, "centre's_charge_e": {"intrinsic": 0.92, "Bader": 1.48}, "dipole_moment_D": 0.83, "highest_filled_level_eV": -6.18, "orbital_gap_eV": 5.98, "zero_point_energy_kJ_per_mol": 429.9, "entropy_at_298_K_J_per_mol_K": 429, "strongest_harmonic_infrared_bands_[cm⁻¹,km/mol]": [[545, 99], [592, 108], [1111, 135], [1123, 89], [2990, 273]], "atoms_Å": "As 0.000 0.000 0.000; C -2.614 0.049 1.033; N -1.390 -0.732 0.991; H -3.097 0.196 0.057; H -2.393 1.034 1.447; H -3.334 -0.435 1.696; H -1.558 -1.667 0.642; C 0.680 1.035 2.594; N 0.341 1.337 1.221; H 0.554 1.921 3.221; H 1.705 0.666 2.731; H -0.005 0.270 2.964; H 0.902 2.072 0.817; C 2.452 -1.392 -0.030; N 1.080 -1.430 0.431; H 2.473 -1.117 -1.088; H 2.908 -2.382 0.053; H 3.093 -0.680 0.508; H 1.001 -1.673 1.410"}}, {"species": "AsH(NHMe)2", "name": "bis(methylamino)arsine", "formula": "C2H9AsN2", "spin": "singlet", "starts_relaxed": {"by the learned potential": 32, "by DFT, until clearly higher": 3}, "in_PBE0-D3(BJ)": {"bonds_to_the_centre": [{"ligand": "H", "count": 1, "distances_Å": {"As–H": 1.523}, "bond_order": 0.95, "relaxed_force_constant_N_per_m": 275, "ligand's_intrinsic_charge_e": -0.05}, {"ligand": "NHMe", "count": 2, "distances_Å": {"As–N": 1.849}, "bond_order": 0.91, "relaxed_force_constant_N_per_m": 274, "ligand's_intrinsic_charge_e": -0.3}], "angles_degrees": {"H–As–N": [92, 93], "N–As–N": [107]}, "centre's_charge_e": {"intrinsic": 0.65, "Bader": 1.29}, "dipole_moment_D": 1.87, "highest_filled_level_eV": -6.43, "orbital_gap_eV": 6.04, "zero_point_energy_kJ_per_mol": 307.8, "entropy_at_298_K_J_per_mol_K": 368, "strongest_harmonic_infrared_bands_[cm⁻¹,km/mol]": [[510, 153], [542, 122], [1131, 94], [2170, 126], [2987, 146]], "atoms_Å": "As 0.000 0.000 0.000; H -0.516 -1.280 0.644; C -0.727 0.893 2.622; N -0.896 1.085 1.199; H -1.405 1.548 3.176; H 0.292 1.079 2.988; H -0.987 -0.137 2.878; H -0.832 2.056 0.928; C 2.651 0.807 0.486; N 1.702 -0.271 0.670; H 2.617 1.142 -0.554; H 3.667 0.455 0.680; H 2.472 1.686 1.122; H 1.722 -0.643 1.609"}}, {"species": "HN=CH2", "name": "methanimine", "formula": "CH3N", "smiles": "C=N", "spin": "singlet"}], "run_times": ["search over shapes, conformers and spins, with the learned potential OrbMol-v2, 3 runs (5 to 19 atoms): 16 to 170 s each on 4 vCPUs (AMD EPYC).", "PBE0-D3(BJ) relaxations and vibrations, in the DFT code (19 atoms): 263 s on 8 vCPUs (AMD EPYC).", "single points in four functionals, with PBE0's charges and bond orders, in the DFT code, 2 runs (19 atoms): 92 to 140 s each on 8 vCPUs (AMD EPYC).", "PBE0-D3(BJ) relaxations and vibrations, in the DFT code, 2 runs (5 to 14 atoms): 31 to 169 s each on 4 vCPUs (AMD EPYC).", "single points in four functionals, with PBE0's charges and bond orders, in the DFT code, 2 runs (5 to 14 atoms): 21 to 83 s each on 4 vCPUs (AMD EPYC).", "CCSD(T) in a triple-zeta basis, and MP2 in a quadruple-zeta one, in the DFT code, 3 runs (14 to 19 atoms): 220 to 398 s each on 16 vCPUs (AMD EPYC, Intel Xeon).", "CCSD(T) in a triple-zeta basis, and MP2 in a quadruple-zeta one, in the DFT code (5 atoms): 10 s on 4 vCPUs (AMD EPYC).", "search for the saddle point, with the learned potential OrbMol-v2 (19 atoms): 745 s on 4 vCPUs (AMD EPYC).", "PBE0-D3(BJ) saddle search and vibrations, in the DFT code (19 atoms): 125 s on 8 vCPUs (AMD EPYC)."]}